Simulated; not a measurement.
{"formula": "Ag7TaS6", "space_group": "Pc", "property": "band gap under pressure", "method": {"name": "r²SCAN, from cells of slightly less and more volume with the shape and atoms relaxed, at 0 K", "program": "dft", "known_error": "In our tests of r²SCAN on nine mostly stiff crystals without moments, the gap's dE/d ln V was on average 1.0 eV from the measured one and its dE/dP 7 meV per GPa, though a soft crystal's error per GPa can be many times that."}, "notes": ["The slopes leave out spin–orbit coupling, which can change them.", "The remaining notes are on the crystal's structure and ground state.", "r²SCAN puts Cu's and Ag's filled d levels too high, so such a compound's gap is typically 0.6 to 1.1 eV too narrow, and can close."], "caution": "Some of these results are doubtful; see the notes after them.", "structure": {"cell": {"a": 7.75, "b": 7.264, "c": 13.249, "beta": 126.58}, "sites": [["Ag", "2a", 0, 0.0147, 0], ["Ag", "2a", 0.0302, 0.4277, 0.9606], ["Ag", "2a", 0.2802, 0.4695, 0.7588], ["Ag", "2a", 0.4436, 0.1406, 0.9361], ["Ag", "2a", 0.6183, 0.2134, 0.7972], ["Ag", "2a", 0.8293, 0.344, 0.5662], ["Ag", "2a", 0.9599, 0.0347, 0.1987], ["Ta", "2a", 0.5727, 0.2479, 0.2615], ["S", "2a", 0.4624, 0.2341, 0.3892], ["S", "2a", 0.4212, 0.0115, 0.1198], ["S", "2a", 0.443, 0.4931, 0.6381], ["S", "2a", 0.8188, 0.273, 0.0325], ["S", "2a", 0.9391, 0.2471, 0.3629], ["S", "2a", 1.0669, 0.2691, 0.7964]], "relaxed_in": "r²SCAN", "starting_structure": "a measured one from the Crystallography Open Database"}, "values": {"gap_slope_with_pressure_meV_per_GPa": null, "gap_slope_with_log_volume_eV": null, "least_direct_gap_slope_with_log_volume_eV": null, "hydrostatic_bulk_modulus_GPa": 33.7}, "ground_state": {"method": "r²SCAN", "program": "dft", "energy_above_hull_meV_per_atom": 8, "band_gap_eV": 1.1, "band_gap_with_spin_orbit_eV": 1.09, "magnetic_order": "none"}, "notes_on_the_results": {"notes": ["With 2% less and more volume (steps of 0.02 in ln V), and the shape and atoms relaxed, the pressure changes by +0.71 and −0.64 GPa, which is a bulk modulus of 33.7 GPa. Each 1% of volume changes a by 0.84%, b by 0.10% and c by 0.39%, and the angles too.", "The r²SCAN gap changes by +1 meV when squeezed and by −10 meV when stretched. Those make no single slope. The squeezed side alone gives a dE/d ln V of −0.04 eV and the stretched side −0.50, and neither counts as a result.", "The least direct gap changes by −1 meV when squeezed and by −8 meV when stretched. Those make no single slope. The squeezed side alone gives a dE/d ln V of 0.05 eV and the stretched side −0.40, and neither counts as a result.", "Its elastic constants didn't settle whether the structure is mechanically stable, and these results are for it with its symmetry kept.", "The remaining notes are on the crystal's structure and ground state.", "The crystal's relaxation moved far from the starting structure.", "Learned potentials relaxed some other structures of this formula and put them higher, and DFT didn't calculate them, so one may still be lower."]}, "run_times": {"this_property": ["r²SCAN relaxation in a fixed cell, 9 runs (28 atoms, 72 k-points): from 38 s (1 step) to 2.1 min (7 steps) on 16 vCPUs (AMD EPYC), summing to 14 min.", "r²SCAN single point with band energies, 3 runs (28 atoms, 18 k-points): from 29 s (bands at 39 k-points) to 45 s (bands at 40 k-points) on 16 vCPUs (AMD EPYC), summing to 1.7 min.", "Together these used 4.1 vCPU-hours."]}}